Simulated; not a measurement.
{"formula": "Y3Ir2PdIn2Sn", "space_group": "Amm2", "property": "surface energy and work function", "of": {"face": "(1 3 1)", "terminations": ["2 Ir, with 2 Y at 0.25 Å beneath it as cut", "PdIn, with Y at 0.45 Å beneath it as cut"]}, "method": {"name": "r²SCAN on a slab", "program": "dft", "known_error": "In our r²SCAN tests, work functions were 0.2 eV too low on average and up to 0.7 (37 faces of 16 crystals), and five elements' mean surface energies within 21% of measurement; compounds' are untested."}, "notes": ["The surface stress is rough: in our test on one face of a metal, it went from 0.8 to 1.9 N/m with the mesh and the thickness.", "The slab's two sides differ, so its energy and stress are their means, and any pair of numbers is in the order of the terminations.", "The slab is bare and stoichiometric. A learned potential (PET-OMat) chose its cut and starting positions, from which r²SCAN relaxed it, with its middle held. A reconstruction may have been missed, and no other thickness was tried.", "The values leave out spin–orbit coupling."], "structure": {"cell": {"a": 3.872, "b": 13.085, "c": 7.558}, "sites": [["Y", "2a", 0, 0, 0], ["Y", "4d", 0, 0.206, 0.3831], ["Ir", "4e", 0.5, 0.1646, 0.0916], ["Pd", "2a", 0, 0, 0.585], ["In", "4e", 0.5, 0.1303, 0.719], ["Sn", "2b", 0.5, 0, 0.3298]], "relaxed_in": "r²SCAN", "starting_structure": "a calculated one from the Open Quantum Materials Database", "slab": {"atoms": 36, "thickness_A": 10.8, "surface_cell": {"a": 8.49, "b": 8.49, "gamma": 79.2}}}, "values": {"mean_surface_energy_J_per_m2": 1.16, "work_function_eV": [3.81, 3.99], "mean_tensile_surface_stress_averaged_over_directions_N_per_m": 1.3, "outer_atoms_move_out_from_slab_middle_A": [{"Ir": -0.3}, {"In": 0.04, "Pd": -0.12}]}, "ground_state": {"method": "r²SCAN", "program": "dft", "energy_above_hull_meV_per_atom": 8, "magnetic_order": "none"}, "notes_on_the_results": {"notes": ["The cut breaks 8.5 Y–In (3.14 to 3.34 Å), 8.5 Y–Ir (2.98 to 3.02 Å), 4.2 Y–Sn (3.16 to 3.34 Å), 2.8 Pd–In (2.77 Å), 1.4 In–In (3.41 Å), 1.4 In–Sn (3.40 Å), 1.4 Ir–In (2.85 Å), 1.4 Ir–Sn (2.81 Å), 1.4 Pd–Sn (2.73 Å) and 1.4 Y–Pd (3.10 Å) bonds per nm², for the two new faces together.", "Another cut of this face gives 1.23 J/m², as the mean of its two sides."]}, "run_times": {"this_property": ["The learned potential PET-OMat, first guess at the structure, which DFT may not use (9 atoms): 10 s on 4 vCPUs (AMD EPYC).", "The learned potential PET-OMat, screening and relaxations of candidate slabs, 3 runs (at most 112 atoms): from 52 s (1 face) to 2.6 min (12 faces) on 16 vCPUs, summing to 4.5 min.", "r²SCAN relaxation in a fixed cell, 7 runs (cell with vacuum, 5 steps): from 20 s (18 atoms, 50 k-points) to 4.7 min (72 atoms, 15 k-points) on 16 vCPUs, summing to 11 min.", "r²SCAN single point, 12 runs: from 21 s (9 atoms, 1,120 k-points) to 5.5 min (72 atoms, 28 k-points, cell with vacuum) on 16 vCPUs, summing to 16 min.", "Together these used 8.3 vCPU-hours.", "These runs were for 7 cuts of its faces together."]}}